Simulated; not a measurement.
{"formula": "Ca3Ag2Sn3", "space_group": "Cmcm", "property": "orbital make-up of the electronic states", "method": {"name": "r²SCAN, with Löwdin's projections of the states", "program": "our DFT code", "known_error": "In our tests on 61 crystals, our DFT code and VASP agreed within 0.05 eV on a centre and 1 point on a share nine times in ten, but another choice of orbitals often changes a share by 10 to 60% of itself, and typically moves a centre by 0.1 eV, or by 0.3 for an early metal's d and 0.7 for a metal's p."}, "notes": ["Our DFT code projects the states on free atoms' orbitals, made orthogonal by Löwdin's method, and our own script averages over energy, so counts and shares are approximate.", "A shell's centre is the mean energy of the middle 80% of its filled states, over all its element's atoms, and its marks are the means around their 10% and 90% points. Its count includes its share of the bonds, so a formally empty shell has one too.", "Energies are from the Fermi level, and states are counted down to −12 eV, or −17 for Sn 5s and Sn 5p. A shell may have gaps between its marks, so its centre is a mean and needn't be a level. Weight in a distant band can pull a mark far out, and the centre too.", "Densities of states are of both spins, and are converged to about 5%, except beside narrow peaks and in dips. Those at the Fermi level are averaged over about 0.1 eV, so beside a steep edge they take in its tail.", "The rest of the states lies in shells that aren't named, such as most elements' outer s, or in no orbital, as between the atoms. Most metals' empty p shells aren't projected on, so their neighbours' counts and shares take in part of that weight.", "The empty d shell of Ca is projected on for the shares, and not for the counts.", "The d shell of Ca is wide enough to take in part of the neighbours' states, so its weight at the Fermi level can be too high.", "These states are calculated without spin–orbit coupling, which would split Sn 5p."], "structure": {"cell": {"a": 4.716, "b": 11.3, "c": 15.71}, "sites": [["Ca", "4c", 0, 0.1401, 0.25], ["Ca", "8f", 0, 0.411, 0.1102], ["Ag", "8f", 0, 0.2919, 0.6019], ["Sn", "4c", 0, 0.8484, 0.25], ["Sn", "8f", 0, 0.1152, 0.0396]], "relaxed_in": "r²SCAN", "starting_structure": "a calculated one from the Alexandria database"}, "values": {"filled_shells": {"Ag 4d": {"electrons_per_atom": 9.8, "centre_eV": -5.06, "lower_mark_eV": -5.5, "upper_mark_eV": -4.4}, "Sn 5s": {"electrons_per_atom": 1.6, "centre_eV": -7.22, "lower_mark_eV": -9.0, "upper_mark_eV": -2.9}, "Sn 5p": {"electrons_per_atom": 3.7, "centre_eV": -1.96, "lower_mark_eV": -5.0, "upper_mark_eV": -0.4}}, "states_at_the_fermi_level_per_eV_per_atom": 0.38, "mean_states_per_eV_per_atom_in_ranges_from_the_fermi_level": {"−1.5 to 0 eV": 0.56, "−0.3 to 0 eV": 0.43, "0 to 0.3 eV": 0.31, "0 to 1.5 eV": 0.33}, "shares_at_the_fermi_level_percent": {"Sn 5p": 56, "Ca 3d": 29, "Ag 4d": 5, "Sn 5s": 2, "the rest": 8}, "states_at_the_fermi_level_per_eV_per_atom_of_its_element": {"Ca 3d": 0.29, "Ag 4d": 0.069, "Sn 5s": 0.018, "Sn 5p": 0.57}}, "ground_state": {"method": "r²SCAN", "program": "our DFT code", "energy_above_hull_meV_per_atom": 29, "magnetic_order": "none"}, "notes_on_the_results": {"notes": ["Within 1.5 eV of the Fermi level the density of states, per eV and atom and averaged over about 0.1 eV, is highest (0.69) at +1.40 eV. Within 1.5 eV of the Fermi level it is lowest (0.17) at +0.80 eV."]}, "run_times": {"this_property": ["Our DFT code, r²SCAN single point with density of states, 2 runs (16 atoms, 192 k-points, 1,125-point k-mesh for the density of states): 64 to 76 s each on 16 vCPUs (AMD EPYC).", "Of these, the runs added for the analysis of the shells (methods run: r²SCAN) used 20 vCPU-minutes.", "Of these, the runs added for the analysis of the Fermi level (methods run: r²SCAN) used 17 vCPU-minutes.", "A calculation may also rest on runs that weren't added for it."]}}